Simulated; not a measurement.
{"formula": "YUC2", "space_group": "R-3m", "property": "magnetic ground state among collinear orders", "method": {"name": "r²SCAN", "program": "dft", "known_error": "On compounds of Ce, Yb and the actinides in our tests, it told rightly whether a magnet has a net moment or is an antiferromagnet in 29 of 41, and gave moments to 30 of 43 that have no magnetic order. Its competing phases and elements may have used any of our builds. Put on one zero, their energies agreed within 0.13 meV per atom in nine of ten, but about one magnetic run in fifty ended in another state."}, "notes": ["The moments are spins alone, and a site's is that within a sphere whose radius is about 0.4 of its atom's shortest bond.", "The values with spin–orbit coupling rest on a further run, with no atom moved and the spins started along c. All the others leave it out. A small change in an actinide's spin doesn't show that the coupling matters little.", "A partly filled 5f shell has several states in r²SCAN, and a calculation can end in one that is up to 0.1 eV per atom above the lowest, with another gap and another ranking of the magnetic orders. In our tests, r²SCAN's volumes for metals with moments on uranium ran from 4% too small to 7% too large. In our tests against measurement, r²SCAN bound uranium's carbides too weakly, by 0.05 to 0.3 eV per atom, and most where they have least carbon.", "The moments on uranium are the spins alone, without the orbital moment, which opposes the spin and is usually as large or larger. The real moments on uranium, and their order, may be quite different, and in many such metals they vanish.", "DFT can miss strong correlation in the 5f bands of uranium, so the real states at the Fermi level may be quite different.", "r²SCAN can give a metal moments that are too large, or that the real one lacks, and can choose the wrong order."], "caution": "Some of these results are doubtful; see the notes after them.", "structure": {"cell": {"a": 3.589, "c": 17.323}, "sites": [["Y", "3a", 0, 0, 0], ["U", "3b", 0, 0, 0.5], ["C", "6c", 0, 0, 0.2399]], "relaxed_in": "r²SCAN", "starting_structure": "a calculated one from the Alexandria database"}, "values": {"magnetic_order": "antiferromagnetic", "kind_of_order_is_decided_in_this_method": true, "net_moment_μB_per_formula_unit": 0.0, "site_moments_μB": {"U": [0.89, -0.89]}, "with_spin_orbit": {"sizes_of_spin_moments_μB": {"U": 0.74}}, "without_it_on_the_same_k_points": {"sizes_of_spin_moments_μB": {"U": 0.89}}, "list_of_orders": [{"order": "the ground state's order (spins opposed in 2/3 of the U–U pairs at 3.59 Å, 1/3 at 6.13 Å and 1/3 at 6.21 Å)", "energy_meV_per_magnetic_atom": -3.8}, {"order": "spins opposed in 2/3 of the U–U pairs at 3.59 Å, 2/3 at 6.13 Å and 1/3 at 6.21 Å", "energy_meV_per_magnetic_atom": -1.5}, {"order": "spins opposed in 2/3 of the U–U pairs at 3.59 Å, 2/3 at 6.13 Å and 2/3 at 6.21 Å", "energy_meV_per_magnetic_atom": -1.2}, {"order": "parallel spins", "energy_meV_per_magnetic_atom": 0}]}, "ground_state": {"method": "r²SCAN", "program": "dft", "energy_above_hull_meV_per_atom": 0}, "notes_on_the_results": {"notes": ["By their coarse meshes of k-points, the list's energies can be several meV off.", "Spins are opposed in 2/3 of the U–U pairs at 3.59 Å. The spins form (110) layers 1.8 Å apart, two up and two down.", "This is the lowest state found from seven collinear starts. The list's distances and energies, per U, are from rougher runs with fewer k-points, on the structure relaxed from parallel spins. With the two compared states relaxed and with the full k-points, this state lies 5.4 meV per U below parallel spins. The list leaves out further states, from +0.6 up."]}}